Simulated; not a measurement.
{"material": "amorphous Hf₀.₉Mg₀.₁O₁.₃₈N₀.₃₅ on SiGe", "family": "amorphous insulators on silicon, germanium and other cubic channels", "design": {"channel": "SiGe", "host": "Hf", "guest": "Mg", "share": 0.1, "nitrogen": 0.2}, "what": "one periodic stack of amorphous Hf₀.₉Mg₀.₁O₁.₃₈N₀.₃₅ and SiGe(001), with two interfaces", "formula": "Hf40Mg4Ge44N18O73Si44", "method": "A stack is periodic, with two abrupt interfaces on SiGe(001), and has no native oxide, interlayer, hydrogen or fixed charge. The insulator has just enough extra anions to take the electrons of the faces' cut bonds. The channel is an unstrained, ordered cell of eight atoms, and not a random alloy. The insulator was melted and quenched between the faces by the learned potential PET-MAD, with every mass set to 25 u, under restraints that keep the channel whole, its back bonds free of anions, the anions apart and the film unpolarised. Then r²SCAN relaxed it for up to about eight steps at one k-point, with the channel's inner planes held, and lined up the two sides by the potentials at their atoms. The insulator's edges are medians over 6 cells of the glass alone, which PET-MAD quenched and r²SCAN relaxed. They are from PBE0 with 1/ε∞ of exact exchange, in one snapshot of PET-MAD's zero-point and 300 K vibrations. The channel's edges are HSE06's at r²SCAN's lattice, with the valence edge raised as spin–orbit coupling raises r²SCAN's. The code is our DFT code, but for the channel's lattice and spin–orbit shift and the glass's ε∞, which are VASP's.", "check_against_measurements": {"summary": "This method failed its check, against internal photoemission from one group on 12 channels and photoemission from seven groups on silicon. Between channels, a change in the insulator's conduction edge over the channel's valence edge was 0.68 eV off (root mean square), where 0.5 was allowed and predicting no change gives 0.70. A change of insulator was 0.69 eV off for electrons, against 0.64, and 0.87 for holes, against 0.92. Without silica, both were about twice as far off as predicting no change. Against internal photoemission, the conduction edges of insulators other than silica lay 0.5 eV too low on silicon, on average, and 0.5 eV too high on germanium. Barriers for holes were 0.7 eV too high on average, and Al₂O₃'s and HfO₂'s on silicon 0.9 to 2.3 eV too high. Nine of the alloy channels weren't compared, SiGe among them. The channel's gap, which the barrier for electrons subtracts, is unchecked, as are the density, the permittivity and the bonds.", "properties": {}}, "caveats": ["The potential feels no long-range field, and it sets where the ions near the interface end up, and so the interface's dipole. Melting eight pairs again in r²SCAN moved their mean barriers by up to 0.7 eV, and the standard errors leave that out.", "A stack has a gap if r²SCAN gives it over 0.3 eV at its one k-point. The others are averaged in, and the mean is unsound if they are the majority.", "By our own rule, a cell is partly crystallised if its cations' strongest Bragg peak is over half a perfect crystal's. Glassy ones have 0.15 to 0.4 of it, and some lie between.", "The hybrid's gaps of these glasses can miss those of real films by about 2 eV either way. Silica's is 9.9 eV against a measured 8.9 (Afanas'ev and Stesmans, 2000)."], "this_stack": {"electron_barrier_ev": 1.339, "hole_barrier_ev": 2.538, "r2scan_gap_at_one_k_point_ev": 0.776}, "mean_of_all_stacks": {"electron_barrier_ev": 1.628, "hole_barrier_ev": 2.249, "percent_with_a_gap": 70.0}, "partly_crystallised": false, "strongest_bragg_peak_of_the_cations": 0.218, "mean_atom_of_the_channel_faces": {"bonds_to_insulator_anions": 1.938, "bonds_to_insulator_cations": 0.0, "bonds_along_the_face": 0.125, "share_with_under_four_bonds": 0.0}, "largest_force_left_ev_angstrom": 0.183, "quench_ps": 13.8, "structure_from_learned_potential": {"lattice_angstrom": [[11.106, 0.0, 0.0], [0.0, 11.106, 0.0], [0.0, 0.0, 30.052]], "sites_fractional": [["Si", 0.9615, 0.0051, 0.462], ["Ge", 0.2996, 0.3055, 0.4538], ["Si", 0.9858, 0.4525, 0.4602], ["Ge", 0.2535, 0.7699, 0.4625], ["Si", 0.4304, 0.9889, 0.4818], ["Ge", 0.7353, 0.2817, 0.4636], ["Si", 0.4633, 0.4588, 0.4507], ["Ge", 0.7688, 0.8091, 0.4707], ["Si", 0.124, 0.3659, 0.4103], ["Ge", 0.3826, 0.1219, 0.419], ["Si", 0.1024, 0.8805, 0.418], ["Ge", 0.3688, 0.6249, 0.416], ["Si", 0.6172, 0.3795, 0.4081], ["Ge", 0.858, 0.1375, 0.4148], ["Si", 0.615, 0.8793, 0.4168], ["Ge", 0.8858, 0.6344, 0.4255], ["Si", 0.9978, 0.243, 0.3681], ["Ge", 0.2426, 0.0013, 0.3726], ["Si", 0.0011, 0.7457, 0.3709], ["Ge", 0.2432, 0.5021, 0.368], ["Si", 0.5027, 0.2418, 0.3683], ["Ge", 0.7415, 0.9987, 0.3702], ["Si", 0.5032, 0.7478, 0.3708], ["Ge", 0.7546, 0.5131, 0.3719], ["Si", 0.1223, 0.125, 0.3234], ["Ge", 0.3778, 0.375, 0.3234], ["Si", 0.1223, 0.625, 0.3234], ["Ge", 0.3778, 0.875, 0.3234], ["Si", 0.6223, 0.125, 0.3234], ["Ge", 0.8778, 0.375, 0.3234], ["Si", 0.6223, 0.625, 0.3234], ["Ge", 0.8778, 0.875, 0.3234], ["Si", 0.0027, 0.0, 0.2772], ["Ge", 0.2472, 0.25, 0.2772], ["Si", 0.0027, 0.5, 0.2772], ["Ge", 0.2472, 0.75, 0.2772], ["Si", 0.5027, 0.0, 0.2772], ["Ge", 0.7472, 0.25, 0.2772], ["Si", 0.5027, 0.5, 0.2772], ["Ge", 0.7472, 0.75, 0.2772], ["Si", 0.1223, 0.375, 0.231], ["Ge", 0.3778, 0.125, 0.231], ["Si", 0.1223, 0.875, 0.231], ["Ge", 0.3778, 0.625, 0.231], ["Si", 0.6223, 0.375, 0.231], ["Ge", 0.8778, 0.125, 0.231], ["Si", 0.6223, 0.875, 0.231], ["Ge", 0.8778, 0.625, 0.231], ["Si", 0.0027, 0.25, 0.1848], ["Ge", 0.2472, 0.0, 0.1848], ["Si", 0.0027, 0.75, 0.1848], ["Ge", 0.2472, 0.5, 0.1848], ["Si", 0.5027, 0.25, 0.1848], ["Ge", 0.7472, 0.0, 0.1848], ["Si", 0.5027, 0.75, 0.1848], ["Ge", 0.7472, 0.5, 0.1848], ["Si", 0.1223, 0.125, 0.1386], ["Ge", 0.3778, 0.375, 0.1386], ["Si", 0.1223, 0.625, 0.1386], ["Ge", 0.3778, 0.875, 0.1386], ["Si", 0.6223, 0.125, 0.1386], ["Ge", 0.8778, 0.375, 0.1386], ["Si", 0.6223, 0.625, 0.1386], ["Ge", 0.8778, 0.875, 0.1386], ["Si", 0.9977, 0.0061, 0.0946], ["Ge", 0.2497, 0.2491, 0.0912], ["Si", 0.0064, 0.4946, 0.0918], ["Ge", 0.2433, 0.7538, 0.0942], ["Si", 0.5135, 0.992, 0.0895], ["Ge", 0.7486, 0.2498, 0.0882], ["Si", 0.5054, 0.5029, 0.0909], ["Ge", 0.7453, 0.7501, 0.0926], ["Si", 0.1089, 0.3572, 0.0426], ["Ge", 0.3974, 0.1309, 0.0474], ["Si", 0.119, 0.884, 0.052], ["Ge", 0.3778, 0.6393, 0.0481], ["Si", 0.6297, 0.3846, 0.0418], ["Ge", 0.8894, 0.1232, 0.0416], ["Si", 0.624, 0.8548, 0.0385], ["Ge", 0.884, 0.6296, 0.0515], ["Si", 0.042, 0.1993, 0.9894], ["Ge", 0.2491, 0.012, 0.0105], ["Si", 0.9944, 0.7648, 0.0074], ["Ge", 0.2591, 0.4857, 0.0111], ["Si", 0.4895, 0.2769, 0.997], ["Ge", 0.785, 0.9684, 0.9965], ["Si", 0.5087, 0.7121, 0.9881], ["Ge", 0.7833, 0.4994, 0.0001], ["O", 0.5643, 0.6882, 0.6179], ["O", 0.3607, 0.4818, 0.5637], ["O", 0.4754, 0.0317, 0.8907], ["N", 0.5335, 0.7812, 0.9368], ["O", 0.1492, 0.0803, 0.7704], ["N", 0.3161, 0.9014, 0.6135], ["Hf", 0.5262, 0.4941, 0.8268], ["O", 0.6213, 0.9222, 0.5819], ["O", 0.66, 0.1434, 0.6039], ["O", 0.2659, 0.5316, 0.9522], ["O", 0.7785, 0.7289, 0.8719], ["Hf", 0.1002, 0.8693, 0.8552], ["O", 0.9227, 0.1646, 0.6556], ["O", 0.7645, 0.5862, 0.9498], ["O", 0.3162, 0.4993, 0.6712], ["O", 0.1107, 0.9824, 0.5714], ["O", 0.8339, 0.314, 0.8815], ["O", 0.3311, 0.9171, 0.974], ["O", 0.0719, 0.0822, 0.4853], ["Hf", 0.4455, 0.5417, 0.6206], ["O", 0.3342, 0.0093, 0.524], ["Hf", 0.2005, 0.4034, 0.5593], ["O", 0.02, 0.7549, 0.8943], ["O", 0.1635, 0.6469, 0.8208], ["N", 0.8416, 0.9517, 0.4935], ["N", 0.2198, 0.7999, 0.7063], ["O", 0.7585, 0.8449, 0.6946], ["N", 0.3579, 0.1813, 0.8163], ["O", 0.4421, 0.8768, 0.8119], ["Mg", 0.7549, 0.1655, 0.7307], ["Hf", 0.4542, 0.1978, 0.8771], ["O", 0.3095, 0.2844, 0.9038], ["Hf", 0.0447, 0.1011, 0.7111], ["O", 0.702, 0.621, 0.7413], ["Hf", 0.6413, 0.646, 0.9077], ["Hf", 0.1567, 0.263, 0.7904], ["O", 0.3923, 0.0206, 0.7431], ["Hf", 0.3162, 0.9498, 0.6797], ["O", 0.8913, 0.0639, 0.7482], ["O", 0.7198, 0.4937, 0.8195], ["Hf", 0.712, 0.7692, 0.5837], ["Hf", 0.9107, 0.8032, 0.6639], ["O", 0.857, 0.8965, 0.5999], ["O", 0.0389, 0.481, 0.5804], ["Hf", 0.3021, 0.01, 0.8019], ["O", 0.5483, 0.5322, 0.6869], ["Hf", 0.1953, 0.7963, 0.5823], ["N", 0.6497, 0.234, 0.5137], ["Hf", 0.1792, 0.6421, 0.67], ["O", 0.8538, 0.4558, 0.6909], ["Hf", 0.7845, 0.2535, 0.628], ["N", 0.5372, 0.3832, 0.6069], ["Hf", 0.4866, 0.3297, 0.5447], ["O", 0.0614, 0.7231, 0.6222], ["O", 0.7788, 0.0225, 0.9392], ["O", 0.5531, 0.0007, 0.51], ["Hf", 0.4532, 0.9932, 0.587], ["O", 0.3758, 0.3749, 0.9926], ["O", 0.5171, 0.2747, 0.9424], ["O", 0.993, 0.8498, 0.7953], ["O", 0.223, 0.0085, 0.8714], ["N", 0.1628, 0.1096, 0.9744], ["Hf", 0.2287, 0.304, 0.6787], ["O", 0.1663, 0.566, 0.7372], ["Hf", 0.3989, 0.4799, 0.7315], ["O", 0.7809, 0.1265, 0.8332], ["Hf", 0.5559, 0.9197, 0.7625], ["Hf", 0.335, 0.7027, 0.83], ["O", 0.5745, 0.2934, 0.8429], ["O", 0.8978, 0.8479, 0.9771], ["O", 0.0761, 0.4786, 0.6672], ["Hf", 0.9666, 0.0347, 0.6048], ["O", 0.7203, 0.8619, 0.7912], ["O", 0.0794, 0.2431, 0.5597], ["Hf", 0.7467, 0.3097, 0.8258], ["O", 0.2136, 0.7501, 0.5192], ["O", 0.4131, 0.5956, 0.7809], ["N", 0.5415, 0.3889, 0.7639], ["O", 0.5765, 0.4793, 0.8935], ["Hf", 0.1089, 0.7335, 0.7596], ["O", 0.0415, 0.4002, 0.795], ["Hf", 0.9355, 0.349, 0.5463], ["O", 0.6739, 0.2701, 0.6829], ["Hf", 0.4192, 0.4502, 0.9273], ["O", 0.7943, 0.3186, 0.7607], ["O", 0.0115, 0.9591, 0.6651], ["O", 0.7284, 0.7308, 0.521], ["Mg", 0.9412, 0.3953, 0.9238], ["O", 0.2346, 0.3149, 0.6153], ["O", 0.2909, 0.356, 0.7599], ["Hf", 0.9218, 0.5253, 0.6305], ["O", 0.052, 0.5054, 0.8954], ["Hf", 0.1678, 0.1665, 0.9044], ["O", 0.5169, 0.8166, 0.7112], ["O", 0.0852, 0.6843, 0.9778], ["Hf", 0.6437, 0.7082, 0.6842], ["N", 0.0016, 0.22, 0.9346], ["O", 0.077, 0.448, 0.5031], ["O", 0.994, 0.6896, 0.7059], ["Hf", 0.3947, 0.8874, 0.9163], ["O", 0.221, 0.8446, 0.8008], ["N", 0.4065, 0.2719, 0.695], ["Hf", 0.1471, 0.6412, 0.9186], ["O", 0.9277, 0.6103, 0.7876], ["O", 0.2863, 0.6599, 0.6139], ["O", 0.3691, 0.5284, 0.8652], ["Hf", 0.689, 0.4392, 0.7245], ["Hf", 0.7056, 0.0749, 0.5401], ["O", 0.5198, 0.4619, 0.4999], ["O", 0.4709, 0.0413, 0.6528], ["Hf", 0.7643, 0.6708, 0.8069], ["Hf", 0.0065, 0.463, 0.7326], ["O", 0.8901, 0.3939, 0.9842], ["O", 0.432, 0.1727, 0.5812], ["O", 0.8652, 0.1588, 0.5671], ["N", 0.824, 0.4026, 0.5959], ["N", 0.9511, 0.9824, 0.8683], ["Hf", 0.4587, 0.2189, 0.758], ["O", 0.394, 0.8556, 0.4642], ["O", 0.5208, 0.5719, 0.9674], ["N", 0.2713, 0.7684, 0.8895], ["O", 0.2097, 0.1038, 0.6782], ["N", 0.0756, 0.2802, 0.7223], ["Hf", 0.5115, 0.2246, 0.6421], ["Hf", 0.1877, 0.1214, 0.5312], ["Mg", 0.0325, 0.5353, 0.8334], ["O", 0.6067, 0.0985, 0.7565], ["N", 0.2942, 0.2791, 0.5155], ["O", 0.5737, 0.6659, 0.8387], ["N", 0.8028, 0.6711, 0.6334], ["Hf", 0.8615, 0.975, 0.805], ["Hf", 0.8705, 0.1299, 0.8971], ["O", 0.0878, 0.2158, 0.8494], ["Mg", 0.8729, 0.8419, 0.9102], ["N", 0.8675, 0.3714, 0.4823]]}, "structure_after_r2scan": {"lattice_angstrom": [[11.106, 0.0, 0.0], [0.0, 11.106, 0.0], [0.0, 0.0, 30.052]], "sites_fractional": [["Si", 0.97, 0.002, 0.4626], ["Ge", 0.2941, 0.3078, 0.4542], ["Si", 0.9791, 0.45, 0.4618], ["Ge", 0.2564, 0.7775, 0.4623], ["Si", 0.4388, 0.9944, 0.478], ["Ge", 0.7275, 0.2829, 0.4651], ["Si", 0.4566, 0.4594, 0.452], ["Ge", 0.7842, 0.8006, 0.4723], ["Si", 0.1183, 0.3681, 0.4112], ["Ge", 0.3764, 0.1264, 0.418], ["Si", 0.1043, 0.8799, 0.4175], ["Ge", 0.3639, 0.6255, 0.4176], ["Si", 0.6127, 0.3813, 0.4095], ["Ge", 0.8596, 0.1392, 0.4187], ["Si", 0.6384, 0.8562, 0.4147], ["Ge", 0.887, 0.6312, 0.4244], ["Si", 0.9953, 0.2433, 0.3685], ["Ge", 0.2425, 0.0012, 0.372], ["Si", 0.0016, 0.7461, 0.3705], ["Ge", 0.2419, 0.5005, 0.3683], ["Si", 0.5017, 0.2428, 0.3684], ["Ge", 0.7447, 0.0015, 0.3712], ["Si", 0.499, 0.7446, 0.3713], ["Ge", 0.7518, 0.5098, 0.3716], ["Si", 0.1223, 0.125, 0.3234], ["Ge", 0.3778, 0.375, 0.3234], ["Si", 0.1223, 0.625, 0.3234], ["Ge", 0.3778, 0.875, 0.3234], ["Si", 0.6223, 0.125, 0.3234], ["Ge", 0.8778, 0.375, 0.3234], ["Si", 0.6223, 0.625, 0.3234], ["Ge", 0.8778, 0.875, 0.3234], ["Si", 0.0027, 0.0, 0.2772], ["Ge", 0.2472, 0.25, 0.2772], ["Si", 0.0027, 0.5, 0.2772], ["Ge", 0.2472, 0.75, 0.2772], ["Si", 0.5027, 0.0, 0.2772], ["Ge", 0.7472, 0.25, 0.2772], ["Si", 0.5027, 0.5, 0.2772], ["Ge", 0.7472, 0.75, 0.2772], ["Si", 0.1223, 0.375, 0.231], ["Ge", 0.3778, 0.125, 0.231], ["Si", 0.1223, 0.875, 0.231], ["Ge", 0.3778, 0.625, 0.231], ["Si", 0.6223, 0.375, 0.231], ["Ge", 0.8778, 0.125, 0.231], ["Si", 0.6223, 0.875, 0.231], ["Ge", 0.8778, 0.625, 0.231], ["Si", 0.0027, 0.25, 0.1848], ["Ge", 0.2472, 0.0, 0.1848], ["Si", 0.0027, 0.75, 0.1848], ["Ge", 0.2472, 0.5, 0.1848], ["Si", 0.5027, 0.25, 0.1848], ["Ge", 0.7472, 0.0, 0.1848], ["Si", 0.5027, 0.75, 0.1848], ["Ge", 0.7472, 0.5, 0.1848], ["Si", 0.1223, 0.125, 0.1386], ["Ge", 0.3778, 0.375, 0.1386], ["Si", 0.1223, 0.625, 0.1386], ["Ge", 0.3778, 0.875, 0.1386], ["Si", 0.6223, 0.125, 0.1386], ["Ge", 0.8778, 0.375, 0.1386], ["Si", 0.6223, 0.625, 0.1386], ["Ge", 0.8778, 0.875, 0.1386], ["Si", 0.9974, 0.0063, 0.0947], ["Ge", 0.2497, 0.2496, 0.091], ["Si", 0.0053, 0.4942, 0.0925], ["Ge", 0.2432, 0.7544, 0.0948], ["Si", 0.5117, 0.9931, 0.0898], ["Ge", 0.747, 0.2516, 0.0888], ["Si", 0.5029, 0.5046, 0.0911], ["Ge", 0.745, 0.751, 0.0936], ["Si", 0.1065, 0.3572, 0.0422], ["Ge", 0.3952, 0.1291, 0.0463], ["Si", 0.1195, 0.8841, 0.0523], ["Ge", 0.3738, 0.6398, 0.0475], ["Si", 0.6265, 0.3861, 0.0421], ["Ge", 0.8864, 0.1252, 0.0422], ["Si", 0.6221, 0.8547, 0.0391], ["Ge", 0.8829, 0.6298, 0.0527], ["Si", 0.0369, 0.2005, 0.9903], ["Ge", 0.2452, 0.0127, 0.0099], ["Si", 0.9942, 0.7642, 0.0092], ["Ge", 0.2544, 0.4873, 0.0118], ["Si", 0.4844, 0.2805, 0.998], ["Ge", 0.783, 0.9674, 0.9991], ["Si", 0.5057, 0.7137, 0.9891], ["Ge", 0.7775, 0.5039, 0.0013], ["O", 0.5575, 0.6953, 0.6183], ["O", 0.349, 0.4868, 0.5664], ["O", 0.4706, 0.0358, 0.8913], ["N", 0.5332, 0.7846, 0.9389], ["O", 0.1343, 0.085, 0.7707], ["N", 0.3112, 0.9144, 0.615], ["Hf", 0.5188, 0.4991, 0.8277], ["O", 0.6057, 0.9202, 0.5689], ["O", 0.6334, 0.1315, 0.5995], ["O", 0.2588, 0.5319, 0.9528], ["O", 0.7782, 0.7313, 0.8722], ["Hf", 0.0848, 0.8741, 0.8557], ["O", 0.8962, 0.1648, 0.6554], ["O", 0.7565, 0.5974, 0.9527], ["O", 0.3049, 0.5072, 0.6726], ["O", 0.1066, 0.9818, 0.5729], ["O", 0.8272, 0.3168, 0.8814], ["O", 0.3254, 0.9193, 0.9717], ["O", 0.0854, 0.0716, 0.4868], ["Hf", 0.4368, 0.5484, 0.6217], ["O", 0.3599, 0.0181, 0.5241], ["Hf", 0.1946, 0.4032, 0.5594], ["O", 0.0185, 0.7696, 0.9009], ["O", 0.144, 0.6561, 0.8245], ["N", 0.851, 0.9447, 0.4941], ["N", 0.2068, 0.8085, 0.7074], ["O", 0.7525, 0.847, 0.6932], ["N", 0.3501, 0.1831, 0.817], ["O", 0.4259, 0.8782, 0.8133], ["Mg", 0.7428, 0.1648, 0.7277], ["Hf", 0.4472, 0.2009, 0.8774], ["O", 0.3028, 0.2836, 0.9052], ["Hf", 0.0294, 0.1088, 0.7108], ["O", 0.69, 0.6231, 0.7419], ["Hf", 0.6389, 0.6508, 0.9077], ["Hf", 0.1412, 0.2692, 0.7905], ["O", 0.379, 0.024, 0.7443], ["Hf", 0.3002, 0.9598, 0.6811], ["O", 0.8795, 0.0672, 0.7494], ["O", 0.7152, 0.4962, 0.8198], ["Hf", 0.7055, 0.7714, 0.5821], ["Hf", 0.9036, 0.8072, 0.6613], ["O", 0.8429, 0.9038, 0.5985], ["O", 0.0316, 0.4744, 0.5828], ["Hf", 0.2859, 0.015, 0.8025], ["O", 0.5377, 0.5349, 0.6866], ["Hf", 0.1944, 0.8045, 0.5831], ["N", 0.6381, 0.2338, 0.5151], ["Hf", 0.1697, 0.6511, 0.6707], ["O", 0.8417, 0.466, 0.6928], ["Hf", 0.7585, 0.2461, 0.6232], ["N", 0.5298, 0.3859, 0.6073], ["Hf", 0.4811, 0.3281, 0.5451], ["O", 0.0578, 0.7322, 0.6216], ["O", 0.7762, 0.018, 0.9411], ["O", 0.5816, 0.9993, 0.487], ["Hf", 0.4549, 0.0049, 0.5929], ["O", 0.3707, 0.3766, 0.9936], ["O", 0.5124, 0.2773, 0.9435], ["O", 0.9728, 0.8495, 0.7979], ["O", 0.2101, 0.0098, 0.8715], ["N", 0.157, 0.112, 0.9753], ["Hf", 0.21, 0.3199, 0.6797], ["O", 0.1533, 0.5747, 0.7391], ["Hf", 0.3878, 0.4839, 0.7329], ["O", 0.7665, 0.1276, 0.8355], ["Hf", 0.5411, 0.9231, 0.7639], ["Hf", 0.3191, 0.7087, 0.8292], ["O", 0.5667, 0.2985, 0.844], ["O", 0.8944, 0.8473, 0.9804], ["O", 0.0673, 0.4834, 0.6693], ["Hf", 0.9581, 0.0397, 0.6035], ["O", 0.7056, 0.8656, 0.7921], ["O", 0.0741, 0.2322, 0.5603], ["Hf", 0.7385, 0.3119, 0.8258], ["O", 0.2215, 0.7633, 0.52], ["O", 0.4035, 0.5983, 0.7829], ["N", 0.5304, 0.3935, 0.7651], ["O", 0.5712, 0.4859, 0.8945], ["Hf", 0.0915, 0.7393, 0.7604], ["O", 0.0239, 0.4033, 0.7961], ["Hf", 0.9312, 0.3442, 0.548], ["O", 0.6576, 0.2704, 0.6814], ["Hf", 0.4134, 0.4533, 0.9279], ["O", 0.7779, 0.3163, 0.7598], ["O", 0.0009, 0.9661, 0.6637], ["O", 0.7362, 0.7228, 0.5217], ["Mg", 0.9339, 0.3958, 0.9241], ["O", 0.2245, 0.3188, 0.6168], ["O", 0.2764, 0.3639, 0.7625], ["Hf", 0.9097, 0.5219, 0.631], ["O", 0.0392, 0.5124, 0.8964], ["Hf", 0.1602, 0.168, 0.905], ["O", 0.5124, 0.8174, 0.7134], ["O", 0.0837, 0.6818, 0.9797], ["Hf", 0.6371, 0.7118, 0.6844], ["N", 0.993, 0.2201, 0.9358], ["O", 0.0696, 0.446, 0.5051], ["O", 0.9844, 0.6971, 0.7048], ["Hf", 0.3951, 0.8869, 0.9157], ["O", 0.2049, 0.8487, 0.8008], ["N", 0.3896, 0.2843, 0.6976], ["Hf", 0.1412, 0.6442, 0.9188], ["O", 0.919, 0.6125, 0.7852], ["O", 0.2846, 0.6719, 0.6169], ["O", 0.3624, 0.5269, 0.866], ["Hf", 0.6763, 0.4401, 0.724], ["Hf", 0.6993, 0.0669, 0.5343], ["O", 0.5093, 0.4634, 0.502], ["O", 0.4639, 0.049, 0.6583], ["Hf", 0.7537, 0.6757, 0.8064], ["Hf", 0.9923, 0.4724, 0.7341], ["O", 0.8808, 0.3968, 0.9842], ["O", 0.4091, 0.1788, 0.5849], ["O", 0.8508, 0.1587, 0.5657], ["N", 0.8155, 0.3977, 0.5967], ["N", 0.9401, 0.9883, 0.8687], ["Hf", 0.4488, 0.2224, 0.7593], ["O", 0.3964, 0.8629, 0.4608], ["O", 0.5124, 0.5744, 0.9685], ["N", 0.2715, 0.7655, 0.8905], ["O", 0.1948, 0.1132, 0.6792], ["N", 0.0585, 0.2867, 0.723], ["Hf", 0.4902, 0.2355, 0.6446], ["Hf", 0.1951, 0.1167, 0.5339], ["Mg", 0.0165, 0.5389, 0.8343], ["O", 0.5954, 0.1012, 0.7573], ["N", 0.2893, 0.2804, 0.5162], ["O", 0.5737, 0.6699, 0.8385], ["N", 0.7969, 0.6731, 0.6318], ["Hf", 0.8455, 0.9801, 0.8058], ["Hf", 0.8599, 0.1329, 0.8985], ["O", 0.0812, 0.2222, 0.8506], ["Mg", 0.8647, 0.8483, 0.9129], ["N", 0.8613, 0.3708, 0.4843]]}, "definitions": "The barrier for holes is the channel's valence edge less the insulator's, and that for electrons is the insulator's conduction edge less the channel's. By our own rule, the glass's valence edge passes over one filled level for every 20 anions, which in oxides usually puts it 0.2 to 0.7 eV under the highest, and with nitrogen can put it further. Its conduction edge passes over up to as many empty levels that are spread over fewer than ten atoms.", "run_times": ["r²SCAN and HSE06 on the channel's crystal in our DFT code (8 atoms): 40 s on 16 vCPUs (AMD EPYC).", "melt, quench and vibrations of the glass with PET-MAD, 6 runs (109 atoms): 1,259 to 2,112 s each on 4 vCPUs (AMD EPYC, Intel Xeon).", "r²SCAN relaxation of the glass in our DFT code, 6 runs (109 atoms): 216 to 1,172 s each on 16 vCPUs (AMD EPYC, Intel Xeon).", "levels of the glass in our DFT code, once with HSE06 and twice with dielectric-dependent PBE0, 6 runs (109 atoms): 766 to 1,844 s each on 16 vCPUs (Intel Xeon).", "melt and quench of the insulator on the channel with PET-MAD, 10 runs (223 atoms): 515 to 1,084 s each on 16 vCPUs (AMD EPYC, Intel Xeon).", "r²SCAN relaxation of the stack in our DFT code, 10 runs (223 atoms): 177 to 612 s each on 16 vCPUs (AMD EPYC, Intel Xeon)."]}